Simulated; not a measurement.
{"formula": "CsGaBP2O8(OH)", "space_group": "P2_1/c", "property": "effective masses", "method": {"name": "r²SCAN without spin–orbit coupling or phonons, as the bare bands' conductivity masses, averaged over each edge's carriers at 300 K", "program": "The DFT code and BoltzTraP2 26.3.1", "known_error": "We have no test on bands as narrow as its holes', whose masses depend strongly on the functional, and whose real carriers often hop as small polarons, while in our tests the electrons' masses of 12 semiconductors were 8% off HSE06's."}, "notes": ["A carrier's mass is the harmonic mean over directions.", "The distance to the next band is the least at one k-point, among the states within 0.1 eV of the edge.", "Values are capped at 50 mₑ. A heavier mass is only rough, and the interpolation's noise can make it far too light.", "Coordinates of k are in the reciprocal axes of the conventional cell.", "The remaining notes are on the crystal's structure and ground state.", "The gap in r²SCAN is typically 20 to 30% too narrow, by our tests."], "structure": {"cell": {"a": 9.361, "b": 8.685, "c": 9.655, "beta": 103.95}, "sites": [["Cs", "4e", 0.1947, 0.1147, 0.0552], ["Ga", "4e", 0.2, 0.6552, 0.9308], ["H", "4e", 0.399, 0.0546, 0.506], ["B", "4e", 0.3414, 0.0386, 0.6998], ["P", "4e", 0.0716, 0.5703, 0.2029], ["P", "4e", 0.4148, 0.7291, 0.719], ["O", "4e", 0.0739, 0.5118, 0.8069], ["O", "4e", 0.077, 0.6604, 0.0689], ["O", "4e", 0.0966, 0.6703, 0.3367], ["O", "4e", 0.1973, 0.0549, 0.7306], ["O", "4e", 0.3136, 0.0322, 0.5416], ["O", "4e", 0.343, 0.6305, 0.8132], ["O", "4e", 0.3439, 0.714, 0.5611], ["O", "4e", 0.421, 0.1788, 0.7552], ["O", "4e", 0.4233, 0.5985, 0.2661]], "relaxed_in": "r²SCAN", "starting_structure": "a measured one from the Crystallography Open Database"}, "values": {"electron_mass_mₑ": 0.55, "electron_masses_by_direction_mₑ": {"at 3° from the normal to the ab plane": 0.5, "at 3° from a": 0.55, "along b": 0.6}, "electron_density_of_states_mass_mₑ": 0.54, "effective_density_of_conduction_states_at_300_K_per_cm3": 9.9e+18, "conduction_bottom_at": "Γ", "distance_to_the_next_conduction_band_eV": 1.13, "hole_mass_mₑ": 11, "hole_masses_by_direction_mₑ": {"along c": 4.2, "along b": 38, "normal to the bc plane": "over 50"}, "hole_density_of_states_mass_mₑ": 12, "effective_density_of_valence_states_at_300_K_per_cm3": 1.1e+21, "valence_top_at": "zone-boundary point k = (0.5, 0, 0)", "distance_to_the_next_valence_band_eV": 0.0}, "ground_state": {"method": "r²SCAN", "program": "dft", "energy_above_hull_meV_per_atom": 0, "magnetic_order": "none"}, "notes_on_the_results": {"notes": ["Holes, whose edge lies at the zone-boundary point k = (0.5, 0, 0): 4.24 mₑ along c, 38.1 along b and 70 normal to the bc plane, with a harmonic mean of 10.9. Their density-of-states mass, with all bands and valleys, is 12.1 mₑ. At the edge's own wavevector, the next band lies 0.06 eV lower. Among the states within 0.1 eV of the edge, that vertical distance falls to zero."]}, "run_times": {"this_property": ["r²SCAN single point with band energies, 5 runs (60 atoms, 18 k-points): from 23 s (bands at 28 k-points) to 2.1 min (bands at 194 k-points) on 16 vCPUs (AMD EPYC), summing to 7.4 min.", "BoltzTraP2, band interpolation and Boltzmann transport (60 atoms, 11 bands, 318 irreducible k-points): 5 s on 4 vCPUs (AMD EPYC).", "Together these used 2.0 vCPU-hours."]}}